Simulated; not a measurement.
{"fragment": "Rh", "formula": "Rh", "covered_by": "P*, 6 in the cell, or 6.0 a nm²", "face": "Rh(111)", "about": "Part of a network of reactions for the thermal atomic layer deposition of Rh on itself. The slab was cut from the crystal at rev-vdW-DF2's lattice (a = 3.811 Å), and is 6.6 Å thick, with its lowest 50% of atoms held. In rev-vdW-DF2's tests of this slab with Cl, CO and an adatom, a finer k-mesh than the energies' moved an energy of adsorption by up to 0.01 eV (0.6%), a wider cell (where the site was the same) by 0.04 eV (2.1%), and more held layers by 0.06 eV (3.0%), where the percentages are of those energies' mean size. The clean slab has no moment in rev-vdW-DF2, but r²SCAN+rVV10 has a magnetic state that is 3 meV an atom lower, which isn't used.", "method": "Plane-wave PAW DFT in our DFT code. rev-vdW-DF2 made the structures and vibrations, from starts that learned potentials proposed, and r²SCAN+rVV10, optB88-vdW and RPBE are single points on those structures. optB88-vdW is close kin to rev-vdW-DF2, so their agreement shows little. RPBE has no dispersion, so it binds large fragments too weakly, to the slab and to each other. A star marks what is adsorbed. Energies are electronic, with no zero-point energy unless they say so. PET-MAD ran with D3 dispersion. The slab is Rh64, with its lowest 32 atoms held, in a cell of 1.01 nm² by 22.5 Å, with a dipole correction. Its k-mesh is 2×2 shifted for structures and 3×3 shifted for energies, which are extrapolated from a Gaussian smearing of 0.2 eV. Each energy had a search for lower electronic states. rev-vdW-DF2's also tested for a magnet, and the other methods have spin only where it found one. In a bond or a structure the slab's atoms are marked (s) and the layer's (l), and z is from the slab's highest atom under the layer alone. Atoms count as bonded within 1.22 times the sum of their covalent radii plus 0.1 Å, and hollows of different stacking aren't told apart. Wavenumbers are with the slab held still, so by the reduced mass the stretch of a bond to one of its atoms is too low, by up to about half where that atom is much the lighter. The layer is held still too, so the stretch of a heavy atom's bond to one of its light atoms can be several times too low. The layer serves as the surface. Its atoms stay near their places in the lowest arrangement found in which all touch the slab, and none of the slab's moves by over about 1.8 Å. Each energy is taken against that layer alone. Whatever the equation names is added to the whole layer. Whether such a layer would form, or last at a process's temperature, isn't tested here.", "the_layer_alone_in_rev-vdW-DF2": {"copies_by_their_bonds": {"P to 3 Rh": 6}}, "known_errors": ["Against 9 binding energies of H, O and small molecules on Ru, Rh and Ir, derived from measurements, the mean absolute error was 0.33 eV (29% of the mean size) in rev-vdW-DF2, 0.49 (43%) in r²SCAN+rVV10, 0.33 (29%) in optB88-vdW and 0.29 (25%) in RPBE. In rev-vdW-DF2, all of them were too strong. RPBE's error is mostly that of NH₃ and two alkanes, which it binds too weakly or not at all. In rev-vdW-DF2, 7 differences between them of over 0.2 eV (0.61 on average) were 25% off, and 100% had the right sign. So rev-vdW-DF2 missed our pass mark (0.2 eV and 25%, with differences under 50% off and 85% right in sign). Trends between faces are barely tested. No measured case had a halogen, a precursor or a large ligand, or was on Mo or a compound.", "That check is of clean faces. Among spectators only two values were checked, water's binding among O on Ru and CO's barrier to burning among O on Rh (with 0.44 of a layer, against the measured 0.5), and the mean absolute error was 0.18 eV (20% of the mean size) in rev-vdW-DF2, 0.33 (37%) in r²SCAN+rVV10, 0.18 (21%) in optB88-vdW and 0.27 (30%) in RPBE. These are too few for a pass.", "A lower arrangement may exist. A fragment that is no step's reactant has seldom had such a start.", "Of 161 random states and tops on covered faces, a search twice as long from another seed found one lower by over 0.1 eV for 29 (18%), by 1.12 eV at most, and only a higher one for 25. It found one for 1 of the 2 that had none.", "In 14 random cases with no spin in the narrower cells, VASP's r²SCAN+rVV10 gave the saddles' heights over their two ends within 0.008 eV of this program's on average (1.0% of their mean size), and 0.04 eV at worst."], "search": "The learned potential PET-MAD relaxed 32 starts. Another learned potential relaxed the lowest again, with more starts. DFT relaxed 2 of the proposed structures.", "reaction": "Rh(solid) → Rh*", "its_energy_eV": {"covered": {"rev-vdW-DF2": 0.18, "r²SCAN+rVV10": 0.16, "optB88-vdW": 0.19, "RPBE": -0.01, "range": "0.20 eV, 148% of their mean size (0.03 eV without RPBE)", "signs": "too near zero to tell"}, "clean": {"rev-vdW-DF2": 1.55, "r²SCAN+rVV10": 1.62, "optB88-vdW": 1.47, "RPBE": 1.36}}, "rise_from_the_clean_face_eV": {"rev-vdW-DF2": -1.36, "r²SCAN+rVV10": -1.46, "optB88-vdW": -1.28, "RPBE": -1.37, "range": "0.18 eV, 13% of their mean size (0.18 eV without RPBE)", "signs": "agree"}, "in_rev-vdW-DF2": {"bonded": "Rh to 3 P and 3 Rh", "bonded_on_the_clean_face": "Rh to 3 Rh", "bonds_to_the_slab_Å": {"Rh1–P(l)": [2.32, 2.37, 2.4], "Rh1–Rh(s)": [2.67, 2.68, 2.72]}, "bader_charge_e": -0.01, "work_function_eV": {"the_layer_alone": 5.28, "with_it": 5.16}, "wavenumbers_cm-1": "144 156 163", "structure_Å": "Rh1 0.00 0.00 1.97; Rh(s) 0.11 -1.53 -0.20; Rh(s) -1.33 0.81 -0.21; Rh(s) 1.43 0.88 -0.17; P(l) -1.22 -2.02 1.57; P(l) 2.28 -0.20 1.61; P(l) -0.96 2.13 1.59"}, "notes_on_the_results": {"doubts": ["Rh* moves an atom of the slab or the layer by 0.84 Å, so it doesn't simply lie on the face as that was cut."]}, "run_times": ["a search for a fragment's layers with the learned potential PET-MAD (88 atoms): 3,416 s on 16 vCPUs (AMD EPYC).", "anneals by molecular dynamics, and relaxations with a learned potential, and not DFT (70 atoms): 91 s on one shared H100.", "relaxations with a learned potential, and not DFT, 2 runs (70 to 71 atoms): 1 to 2 s each on one shared H100.", "rev-vdW-DF2 relaxation of a slab in our DFT code, 7 runs (70 to 71 atoms): 37 to 128 s each on 16 vCPUs (AMD EPYC, Intel Xeon).", "rev-vdW-DF2 single point on a slab in our DFT code, with a search for lower electronic states, 3 runs (70 to 71 atoms): 17 to 825 s each on 16 vCPUs (AMD EPYC, Intel Xeon).", "a search for a fragment's poses with the learned potential PET-MAD (71 atoms): 126 s on 16 vCPUs (Intel Xeon).", "r²SCAN+rVV10 single point on a slab in our DFT code, with a search for lower electronic states, 2 runs (70 to 71 atoms): 108 to 194 s each on 16 vCPUs (AMD EPYC).", "optB88-vdW single point on a slab in our DFT code, with a search for lower electronic states, 2 runs (70 to 71 atoms): 39 to 60 s each on 16 vCPUs (AMD EPYC).", "RPBE single point on a slab in our DFT code, with a search for lower electronic states, 2 runs (70 to 71 atoms): 30 to 94 s each on 16 vCPUs (AMD EPYC, Intel Xeon).", "rev-vdW-DF2 force constants of an adsorbate by finite differences in our DFT code (71 atoms): 109 s on 16 vCPUs (Intel Xeon)."]}